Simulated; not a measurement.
{"formula": "Sc5Sb4Te", "space_group": "I4/m", "property": "phonon-limited electrical resistivity", "method": {"name": "Harmonic phonons and their coupling to the electrons by linear response in r²SCAN, without spin–orbit coupling, and then the Boltzmann equation, whose result our own script scales to the converged plasma energy", "program": "our DFT code", "known_error": "In our tests it gave 0.35 to 1.6 times the measured resistivities of 37 compounds, and typically 0.85 times."}, "notes": ["The mesh of phonons stands for a supercell 12 Å wide. The electrons' smearing of 0.4 eV, with which the phonons were calculated, can hide a weak charge-density wave. For the sums over the Fermi surface, the phonons and their coupling were interpolated onto a much denser mesh.", "The resistivity that is given without an axis is the inverse of the conductivity's mean over directions, the mean free path is a mean too, and the plasma energy a root mean square.", "In our tests on 20 superconductors, λ in r²SCAN was typically 1.5 times the value inferred from experiment."], "structure": {"cell": {"a": 9.265, "c": 5.855}, "sites": [["Sc", "2a", 0, 0, 0], ["Sc", "8h", 0.194, 0.3985, 0], ["Sb", "8h", 0.1018, 0.7014, 0], ["Te", "2b", 0, 0, 0.5]], "relaxed_in": "r²SCAN+rVV10", "starting_structure": "a guess, made by putting other elements into another crystal's structure, and relaxing or resizing it with learned potentials"}, "values": {"resistivity_300K_microohm_cm": 20, "resistivity_by_axis_300K_microohm_cm": {"a": 20, "c": 20}, "resistivity_rise_300K_percent_per_K": 0.37, "resistivity_77K_microohm_cm": 2.6, "resistivity_of_8nm_wire_along_best_of_three_axes_300K_microohm_cm": 38, "current_weighted_mean_free_path_300K_nm": 15, "drude_lifetime_300K_fs": 25, "electronic_thermal_conductivity_by_wiedemann_franz_300K_W_per_m_K": 37, "plasma_energy_eV": 3.2, "plasma_energy_by_axis_eV": {"a": 3.1, "c": 3.2}, "root_mean_square_fermi_speed_1e6_m_per_s": 0.61, "states_of_both_spins_at_fermi_level_per_eV_per_atom": 0.26, "electron_phonon_coupling_lambda": 0.14, "transport_electron_phonon_coupling": 0.18, "phonon_energy_below_which_half_of_the_transport_coupling_lies_meV": 23, "phonon_energy_below_which_half_of_the_resistivity_at_77K_lies_meV": 16}, "ground_state": {"method": "r²SCAN+rVV10", "program": "our DFT code", "energy_above_hull_meV_per_atom": 2, "magnetic_order": "none"}, "notes_on_the_results": {"notes": ["The values aren't for the structure given, but for the one to which it relaxes again in r²SCAN without dispersion forces, where its volume is 1.2% larger.", "In μΩ cm, the resistivity is 1207 times the transport coupling, λ_tr, over the square of the plasma energy in eV, times 0.94 for how fully 300 K excites the phonons, and times 0.98 for the rest: the current favours the states that scatter least, and the bands change within kT of the Fermi level. The rise with temperature and the value at 77 K are by Ziman's formula, which at 77 K lay 10 to 80% above the full Boltzmann equation in our tests.", "The wire is a square one along c, the best of three directions at right angles, whose walls scatter every electron diffusely. Wires in other directions may differ: in our two tests on cubic metals, they gave up to 7% more in NiAl, and about twice as much in ReO₃.", "The mean free path isn't scaled to the converged plasma energy, and its convergence with the mesh for the Fermi surface wasn't checked. With an eighth of the points on the mesh for the Fermi surface, the resistivity comes out 3% lower, and changes by up to 3% along single directions, and the wire's differs by 2%. The full mesh's density of states is within 3% of the converged one. The phonons' own mesh wasn't refined.", "The remaining notes are on the crystal's structure and ground state.", "An estimate puts this formula's other structure higher. It rests on a stored DFT result in VASP's r²SCAN, shifted by a fit to the scale of our DFT code's r²SCAN+rVV10. Only the shift depends on a structure that a learned potential relaxed."]}, "run_times": {"this_property": ["Our DFT code, r²SCAN single point, 2 runs (10 atoms): 10 s (45 k-points) and 31 s (360 k-points) on 4 vCPUs (Intel Xeon).", "Our DFT code, r²SCAN relaxation (10 atoms, 160 k-points, 4 steps): 6 s on 16 vCPUs (AMD EPYC).", "Our DFT code, r²SCAN DFPT electron–phonon coupling with its ground state, Boltzmann resistivity and Eliashberg equations (10 atoms, 6×6×6 k-mesh, 2×2×2 q-mesh, 14×14×14 fine k- and q-mesh): 12 min on 60 vCPUs (AMD EPYC).", "Together these used 12 vCPU-hours."]}}